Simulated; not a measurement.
{"formula": "V4GeSiN2", "space_group": "P-6m2", "property": "magnetic moments under pressure", "method": {"name": "r²SCAN, from cells of slightly less and more volume with the shape and atoms relaxed, at 0 K", "program": "dft", "known_error": "In our tests of r²SCAN on three strongly magnetic metals, the net moment's fall with pressure was within 12% of the measured one in two of them, but three times too small in YFe₂, and in 29 crystals whose d ln m/d ln V was 1 or more, another meta-GGA found no magnetic order in half, and typically differed by a factor of two in the rest."}, "notes": ["The remaining notes are on the crystal's structure and ground state.", "r²SCAN can give a metal moments that are too large, or that the real one lacks, and can choose the wrong order."], "caution": "Some of these results are doubtful; see the notes after them.", "structure": {"cell": {"a": 2.963, "c": 12.178}, "sites": [["V", "2g", 0, 0, 0.3406], ["V", "2h", "1/3", "2/3", 0.1663], ["Ge", "1a", 0, 0, 0], ["Si", "1d", "1/3", "2/3", 0.5], ["N", "2i", "2/3", "1/3", 0.2523]], "relaxed_in": "r²SCAN", "starting_structure": "a calculated one from the Open Quantum Materials Database"}, "values": {"log_moment_slope_with_log_volume": 3.82, "hydrostatic_bulk_modulus_GPa": 169}, "ground_state": {"method": "r²SCAN", "program": "dft", "energy_above_hull_meV_per_atom": 111, "magnetic_order": "ferrimagnetic"}, "notes_on_the_results": {"notes": ["With 2% less and more volume (steps of 0.02 in ln V), and the shape and atoms relaxed, in the same magnetic order, the pressure changes by +3.49 and −3.26 GPa, which is a bulk modulus of 169 GPa. Each 1% of volume changes a by 0.36% and c by 0.27%.", "The integral of the spin density's size, which is 0.62 μB per atom, changes by −8.22% when squeezed and by +7.07% when stretched, so d ln m/d ln V is 3.82. The net moment changes by +0.078 and −0.002 μB per formula unit.", "Its elastic constants didn't settle whether the structure is mechanically stable, and these results are for it with its symmetry kept."]}, "run_times": {"this_property": ["r²SCAN relaxation in a fixed cell, 5 runs (8 atoms, 1,156 k-points, spin-polarised): from 13 s (1 step) to 42 s (4 steps) on 16 vCPUs, summing to 1.9 min."]}}